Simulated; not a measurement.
{"material": "amorphous SiO₂/largely crystalline HfO₂ with an oxide layer of Ga, at 10.9×10¹⁴ cations/cm²", "family": "thinner and thicker dipole layers between amorphous silica and largely crystalline hafnia", "design": {"dopant": "Ga", "codopant": null, "share": 50, "cations": 12}, "added_cations_1e14_per_cm2": {"Ga": 10.88}, "method": "Learned potentials made this structure. NEP89 quenched the two films, and PET-MAD relaxed them, and then, with every mass set to 25 u, melted the middle of the stack at 5000 K, held it at 3200 K for 4.5 ps, cooled it to 1400 K in 9 ps and then to 100 K, and relaxed it. r²SCAN at 500 eV (PAW, Γ point, dipole correction) then relaxed it for up to 12 steps, towards 0.12 eV/Å. Atoms tagged 0 stayed where the potentials put them, and those tagged 2 moved as one body. The undoped stacks' and crystalline oxides' values were calculated beforehand in the DFT code, with the same PAW files. A threshold shift is the vacuum step of a blank, which is the same stack with a layer of HfO₂, less this stack's. The blank's layer has as many cations as this one. What HSE06 adds to the blank is taken from a blank with eight. No cell was tested for whether bonds still join the silica to the hafnia.", "check_against_measurements": "At this dose the method failed its check. With La, Al and Y, mean shifts from the blank were 0.37 V off, where predicting no shift gives 0.29, though the three came out in the measured order. From the stack with no layer, which wasn't the check's zero, they were 0.20 V off. The measured values were interpolated or scaled from other doses, and the other elements and quantities are unchecked at this one. No measured shift was compared for Ga.", "limits": "There is no silicon channel, gate metal or fixed charge, and the layer was put at the interface by hand. The potentials have no explicit long-range electrostatics. PET-MAD's energies favour large dipoles more than r²SCAN's do, so it probably exaggerates differences between layers. The slab's free faces can set its gap. The melt's height is fixed by an assumed volume for each oxide, which the added thickness mostly repeats.", "note": "This is one small glass. Its step scatters from glass to glass by 0.6 to 1.2 V, depending on the layer, so only the mean of many is a prediction. A state's shares are as the DFT code divides it among the atoms, and another division would give other shares.", "zero_of_the_shifts": "The blank only adds HfO₂ to HfO₂, which should shift nothing, yet its vacuum step lies 0.41 ± 0.05 V from that of the stack with no layer, for an unknown cause. So the zero of these shifts is unsure by about that much, and those from the blank were mostly more negative than the measured ones.", "threshold_shift_of_all_cells_V": {"mean": 0.132, "standard_error": 0.076, "cells": 128, "mean_from_the_stack_with_no_layer": 0.542}, "r2SCAN": {"vacuum_step_hafnia_less_silica_eV": -0.872, "slab_gap_eV": 3.262, "highest_filled_state_shares": {"Si": 0.01, "O": 0.94, "Hf": 0.04, "Ga": 0.01}, "lowest_empty_state_shares": {"Si": 0.1, "O": 0.55, "Hf": 0.0, "Ga": 0.35}, "threshold_shift_V": -1.711, "largest_force_left_eV_per_angstrom": 0.058, "dopants": {"Ga": {"effective_coordination_number": 4.05, "oxygen_bond_angstrom": 1.875, "share_of_its_oxygens_on_Si": 0.55, "share_of_its_oxygens_on_Hf": 0.36}}, "Si_O_Si_bridges": 37, "oxygens_on_one_Si": 22, "O_O_bonds": 0}, "structure_from_the_learned_potentials": {"cell_angstrom": [10.5, 10.5, 30.0], "elements": "Si O O O O O Si O O O O O Si Si O Si O O O Si O O O Si O Si Si Si O O Si Si O Si Si Si O O O Si Si O Si O O Si O O O O O Si O Si O O O O Si O Si O Si O O O O O O O O O O O O O O O Hf Hf O O O O O Hf Hf Hf Hf O O O O O O O Hf O Hf Hf O Hf O Hf Hf O O O O O Hf O O O O O O Hf O O O Hf O O Hf Hf O Hf O O Hf O Hf Hf O Hf O O O O O O Hf Hf Ga Ga Ga Ga Ga O O Ga O O O O O O O O O O O Ga O O Ga O O Ga Ga Ga O Ga", "tags": "110111110011111110000100100001110110001000001000001010101010001011100111111222121221212111212211212222212221112112122112121111122212212211122211111111111111111111111111111111", "positions_angstrom": [[9.77, 1.584, 11.852], [4.114, 3.809, 11.67], [5.498, 1.942, 7.963], [3.184, 7.949, 14.483], [8.488, 2.49, 12.097], [3.568, 7.36, 10.42], [2.358, 6.628, 9.632], [2.09, 2.824, 14.682], [8.62, 5.064, 6.864], [3.021, 6.167, 8.17], [2.991, 1.513, 12.571], [6.525, 4.445, 12.507], [5.118, 7.827, 10.748], [9.386, 8.924, 11.802], [7.3, 10.201, 14.465], [9.122, 7.13, 13.356], [5.143, 8.9, 11.962], [2.45, 4.68, 5.96], [6.457, 4.384, 8.192], [3.416, 8.642, 6.424], [3.221, 0.674, 7.603], [8.346, 5.668, 9.524], [1.993, 8.897, 7.22], [6.089, 3.212, 7.141], [9.03, 5.947, 12.155], [8.752, 9.887, 7.486], [2.376, 6.126, 6.655], [6.188, 8.374, 7.975], [5.011, 3.895, 6.138], [3.903, 1.664, 10.101], [4.516, 7.106, 14.571], [4.166, 2.142, 11.658], [9.232, 0.253, 6.186], [4.86, 4.575, 12.91], [9.352, 1.872, 17.635], [0.744, 7.982, 7.747], [3.233, 3.182, 7.956], [9.786, 8.64, 7.658], [1.157, 7.728, 9.276], [7.53, 5.58, 7.979], [8.826, 3.444, 6.765], [0.48, 1.343, 7.803], [0.002, 1.269, 6.244], [3.533, 9.895, 5.394], [1.276, 5.656, 10.428], [3.462, 3.5, 6.357], [7.404, 2.807, 6.293], [4.726, 8.61, 7.358], [8.807, 0.345, 8.805], [3.287, 2.171, 5.45], [6.178, 10.03, 16.852], [3.953, 1.818, 8.505], [0.408, 1.81, 12.947], [2.821, 0.724, 5.997], [4.515, 6.108, 13.275], [9.991, 2.781, 5.837], [9.396, 8.151, 10.415], [9.069, 2.975, 8.307], [4.598, 5.313, 17.131], [6.768, 6.92, 7.557], [9.789, 1.638, 8.864], [0.836, 6.633, 6.817], [1.814, 1.513, 13.707], [7.237, 9.408, 7.311], [5.624, 1.649, 12.211], [10.337, 1.875, 10.351], [8.952, 6.88, 14.89], [3.229, 7.18, 5.743], [1.272, 0.677, 5.483], [4.708, 3.657, 14.188], [5.934, 6.473, 10.977], [5.935, 8.578, 9.543], [3.701, 3.614, 19.22], [0.944, 5.339, 20.727], [7.704, 1.926, 17.18], [10.058, 5.357, 24.557], [2.001, 5.362, 24.596], [7.569, 3.614, 22.788], [2.475, 1.959, 19.118], [0.853, 0.107, 24.177], [0.867, 6.709, 18.54], [10.096, 3.606, 22.599], [2.002, 8.856, 24.596], [7.912, 5.191, 17.129], [4.803, 5.368, 24.538], [0.01, 0.02, 20.351], [3.434, 8.861, 23.062], [10.347, 3.577, 20.448], [2.417, 5.293, 19.196], [6.72, 3.592, 19.187], [4.804, 1.868, 24.54], [3.111, 9.336, 16.893], [10.095, 7.108, 22.6], [4.844, 7.113, 22.579], [0.935, 1.838, 20.61], [3.003, 5.207, 17.207], [8.686, 5.364, 23.084], [1.192, 3.643, 18.85], [8.686, 1.864, 23.084], [0.854, 7.109, 24.178], [7.571, 7.116, 22.788], [6.094, 0.116, 24.171], [4.803, 8.866, 24.536], [1.877, 8.543, 18.377], [0.855, 3.608, 24.179], [2.315, 0.108, 22.778], [4.843, 3.612, 22.583], [4.143, 8.932, 20.918], [9.016, 6.767, 18.809], [3.28, 7.298, 19.086], [6.096, 3.615, 24.171], [4.79, 1.232, 15.64], [6.634, 7.594, 19.573], [7.243, 5.366, 24.601], [3.573, 1.721, 20.946], [2.318, 3.612, 22.781], [10.058, 8.865, 24.556], [9.866, 6.587, 16.866], [8.285, 8.402, 17.175], [2.005, 1.858, 24.596], [8.931, 1.846, 21.002], [6.096, 7.116, 24.168], [6.175, 5.447, 20.899], [8.869, 5.233, 20.822], [4.86, 7.064, 20.394], [7.38, 5.59, 19.221], [2.658, 2.419, 17.052], [3.435, 1.861, 23.064], [7.246, 1.868, 24.606], [7.567, 0.118, 22.79], [5.152, 3.74, 20.545], [7.243, 8.867, 24.602], [3.434, 5.363, 23.064], [4.968, 0.233, 20.504], [2.315, 7.111, 22.777], [8.685, 8.867, 23.082], [8.973, 8.934, 20.593], [3.637, 5.417, 20.932], [6.115, 1.914, 20.943], [4.842, 0.114, 22.583], [10.063, 1.858, 24.552], [10.094, 0.105, 22.597], [10.26, 6.967, 20.396], [7.558, 1.789, 19.581], [6.404, 9.233, 13.164], [7.126, 3.736, 16.418], [1.164, 3.368, 16.366], [7.405, 5.53, 11.229], [6.668, 1.023, 15.664], [6.773, 10.384, 19.522], [0.8, 8.206, 16.514], [7.081, 8.749, 15.887], [0.278, 4.966, 16.335], [1.747, 0.109, 14.482], [5.264, 3.854, 16.7], [5.922, 8.041, 14.54], [0.96, 8.652, 20.314], [10.37, 2.033, 16.468], [1.492, 0.063, 18.866], [9.303, 0.55, 18.647], [4.926, 6.355, 15.938], [9.219, 3.059, 18.765], [8.022, 8.291, 12.659], [7.817, 8.881, 19.017], [4.2, 0.746, 18.693], [9.351, 10.491, 11.855], [6.944, 2.65, 13.002], [5.31, 5.76, 18.511], [7.229, 2.642, 14.846], [2.034, 9.056, 15.352], [4.413, 0.059, 17.028], [3.864, 2.836, 15.624], [10.374, 8.089, 12.855], [10.089, 6.434, 10.437]]}, "structure_after_r2SCAN": {"cell_angstrom": [10.5, 10.5, 30.0], "elements": "Si O O O O O Si O O O O O Si Si O Si O O O Si O O O Si O Si Si Si O O Si Si O Si Si Si O O O Si Si O Si O O Si O O O O O Si O Si O O O O Si O Si O Si O O O O O O O O O O O O O O O Hf Hf O O O O O Hf Hf Hf Hf O O O O O O O Hf O Hf Hf O Hf O Hf Hf O O O O O Hf O O O O O O Hf O O O Hf O O Hf Hf O Hf O O Hf O Hf Hf O Hf O O O O O O Hf Hf Ga Ga Ga Ga Ga O O Ga O O O O O O O O O O O Ga O O Ga O O Ga Ga Ga O Ga", "tags": "110111110011111110000100100001110110001000001000001010101010001011100111111222121221212111212211212222212221112112122112121111122212212211122211111111111111111111111111111111", "positions_angstrom": [[9.703, 1.398, 11.806], [4.025, 3.592, 11.569], [5.498, 1.942, 7.963], [3.06, 7.645, 14.329], [8.411, 2.298, 12.01], [3.536, 7.252, 10.423], [2.317, 6.586, 9.612], [2.003, 2.552, 14.588], [8.62, 5.064, 6.864], [3.021, 6.167, 8.17], [2.898, 1.272, 12.48], [6.444, 4.235, 12.396], [5.092, 7.693, 10.696], [9.341, 8.741, 11.742], [7.26, 9.893, 14.402], [9.081, 6.902, 13.264], [5.085, 8.732, 11.928], [2.45, 4.68, 5.96], [6.457, 4.384, 8.192], [3.416, 8.642, 6.424], [3.221, 0.674, 7.603], [8.336, 5.588, 9.495], [1.993, 8.897, 7.22], [6.089, 3.212, 7.141], [8.996, 5.733, 12.059], [8.752, 9.887, 7.486], [2.376, 6.126, 6.655], [6.188, 8.374, 7.975], [5.011, 3.895, 6.138], [3.859, 1.496, 10.055], [4.406, 6.83, 14.447], [4.087, 1.929, 11.616], [9.232, 0.253, 6.186], [4.776, 4.341, 12.804], [9.223, 1.455, 17.452], [0.744, 7.982, 7.747], [3.233, 3.182, 7.956], [9.786, 8.64, 7.658], [1.18, 7.733, 9.269], [7.53, 5.58, 7.979], [8.826, 3.444, 6.765], [0.48, 1.343, 7.803], [0.002, 1.269, 6.244], [3.533, 9.895, 5.394], [1.218, 5.573, 10.322], [3.462, 3.5, 6.357], [7.404, 2.807, 6.293], [4.726, 8.61, 7.358], [8.807, 0.345, 8.805], [3.287, 2.171, 5.45], [5.98, 9.711, 16.689], [3.953, 1.818, 8.505], [0.309, 1.561, 12.927], [2.821, 0.724, 5.997], [4.445, 5.875, 13.126], [9.991, 2.781, 5.837], [9.38, 7.99, 10.346], [9.069, 2.975, 8.307], [4.451, 4.946, 16.948], [6.768, 6.92, 7.557], [9.789, 1.638, 8.864], [0.836, 6.633, 6.817], [1.733, 1.238, 13.629], [7.237, 9.408, 7.311], [5.548, 1.436, 12.14], [10.334, 1.795, 10.357], [8.859, 6.576, 14.769], [3.229, 7.18, 5.743], [1.272, 0.677, 5.483], [4.605, 3.408, 14.062], [5.92, 6.332, 10.853], [5.922, 8.518, 9.544], [3.531, 3.203, 19.032], [0.793, 4.905, 20.51], [7.57, 1.532, 17.006], [9.882, 4.929, 24.347], [1.825, 4.935, 24.387], [7.393, 3.187, 22.579], [2.33, 1.523, 18.937], [0.677, -0.32, 23.967], [0.704, 6.302, 18.341], [9.92, 3.179, 22.39], [1.826, 8.429, 24.387], [7.78, 4.849, 16.987], [4.627, 4.941, 24.328], [-0.152, -0.382, 20.175], [3.258, 8.434, 22.852], [10.19, 3.155, 20.248], [2.257, 4.877, 18.986], [6.568, 3.192, 18.972], [4.628, 1.44, 24.33], [2.957, 8.97, 16.728], [9.919, 6.681, 22.391], [4.668, 6.686, 22.37], [0.781, 1.44, 20.417], [2.857, 4.747, 16.977], [8.51, 4.937, 22.875], [1.03, 3.22, 18.594], [8.51, 1.437, 22.874], [0.678, 6.682, 23.969], [7.395, 6.689, 22.579], [5.918, -0.311, 23.962], [4.627, 8.438, 24.326], [1.721, 8.146, 18.186], [0.679, 3.181, 23.969], [2.139, -0.319, 22.569], [4.667, 3.184, 22.374], [3.958, 8.515, 20.693], [8.847, 6.418, 18.677], [3.105, 6.867, 18.867], [5.92, 3.188, 23.962], [4.652, 0.909, 15.416], [6.466, 7.184, 19.411], [7.067, 4.939, 24.391], [3.418, 1.292, 20.746], [2.142, 3.184, 22.572], [9.882, 8.437, 24.346], [9.711, 6.192, 16.728], [8.139, 8.048, 17.056], [1.829, 1.43, 24.386], [8.773, 1.418, 20.791], [5.92, 6.689, 23.959], [6.005, 5.027, 20.718], [8.712, 4.805, 20.623], [4.68, 6.648, 20.198], [7.23, 5.198, 19.074], [2.555, 1.957, 16.895], [3.259, 1.434, 22.855], [7.07, 1.44, 24.397], [7.392, -0.31, 22.58], [4.994, 3.32, 20.341], [7.067, 8.44, 24.392], [3.258, 4.936, 22.854], [4.816, -0.192, 20.306], [2.139, 6.684, 22.567], [8.51, 8.44, 22.873], [8.81, 8.535, 20.452], [3.467, 5.002, 20.721], [5.957, 1.501, 20.732], [4.666, -0.313, 22.373], [9.887, 1.431, 24.343], [9.918, -0.323, 22.388], [10.124, 6.556, 20.222], [7.395, 1.374, 19.377], [6.363, 8.964, 13.107], [7.01, 3.371, 16.322], [1.052, 3.008, 16.325], [7.344, 5.351, 11.178], [6.525, 0.706, 15.518], [6.625, 9.961, 19.349], [0.65, 7.835, 16.331], [6.948, 8.451, 15.801], [0.104, 4.574, 16.189], [1.68, -0.19, 14.355], [5.146, 3.5, 16.539], [5.827, 7.739, 14.437], [0.793, 8.238, 20.121], [10.265, 1.636, 16.308], [1.332, -0.349, 18.691], [9.157, 0.138, 18.458], [4.771, 6.038, 15.801], [9.069, 2.646, 18.574], [7.981, 8.059, 12.568], [7.675, 8.458, 18.89], [4.056, 0.345, 18.509], [9.277, 10.306, 11.765], [6.865, 2.438, 12.907], [5.13, 5.366, 18.348], [7.11, 2.345, 14.725], [1.874, 8.719, 15.193], [4.212, -0.252, 16.804], [3.743, 2.527, 15.478], [10.322, 7.894, 12.797], [10.015, 6.266, 10.372]]}, "run_times": ["melt and quench of 2 cells with the learned potential PET-MAD, 64 runs (174 atoms): 2,351 to 6,699 s each on 4 vCPUs (AMD EPYC, Intel Xeon).", "r²SCAN relaxation, 128 runs (174 atoms): 99 to 1,350 s each on 16 vCPUs (AMD EPYC, Intel Xeon).", "HSE06 single point, 4 runs (174 atoms): 418 to 975 s each on 16 vCPUs (AMD EPYC, Intel Xeon)."]}